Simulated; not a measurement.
{"formula": "IrCuCdH6", "space_group": "C2", "property": "electric field gradients and quadrupole couplings", "method": {"name": "r²SCAN", "program": "dft", "known_error": "These runs use's own PAW data, which differ from the ground state's."}, "notes": ["The gradients are for atoms at rest. Vzz is the tensor's principal value of largest size. A coupling is the size of eQVzz/h, for the isotope's tabulated quadrupole moment Q (Stone, IAEA, INDC(NDS)-0833, 2021). A site's number counts its element's sites in the structure's order.", "Spin–orbit coupling is left out, which can move the gradients at and beside Ir. In our tests it moved some heavy elements' by next to nothing, and Bi's in Bi₂Se₃ by over half.", "Our tests had no ²H."], "values": {"sites": {"Ir": {"Vzz_1e21_V_per_m2": 16.7, "asymmetry": 0.14, "Vzz_axis": "along c", "isotope": "191Ir", "quadrupole_coupling_size_MHz": 330, "highest_NQR_line_MHz": 166}, "Cu": {"Vzz_1e21_V_per_m2": 9.6, "asymmetry": 0.04, "isotope": "63Cu", "quadrupole_coupling_size_MHz": 51.1, "highest_NQR_line_MHz": 25.6}, "Cd": {"Vzz_1e21_V_per_m2": -27.7, "asymmetry": 0.16}, "H1": {"Vzz_1e21_V_per_m2": 1.08, "asymmetry": 0.26, "isotope": "2H", "quadrupole_coupling_size_MHz": 0.075, "highest_NQR_line_MHz": 0.061}, "H2": {"Vzz_1e21_V_per_m2": 1.1, "asymmetry": 0.26, "isotope": "2H", "quadrupole_coupling_size_MHz": 0.076, "highest_NQR_line_MHz": 0.062}, "H3": {"Vzz_1e21_V_per_m2": 0.99, "asymmetry": 0.45, "isotope": "2H", "quadrupole_coupling_size_MHz": 0.068, "highest_NQR_line_MHz": 0.059}}}, "structure": {"cell": {"a": 5.089, "b": 7.655, "c": 5.055, "beta": 112.4}, "sites": [["Ir", "2a", 0, 0, 0], ["Cu", "2a", 0, 0.3486, 0], ["Cd", "2b", 0, 0.8845, 0.5], ["H", "4c", 0.1461, 0.1579, 0.2451], ["H", "4c", 0.1954, 0.8375, 0.1976], ["H", "4c", 0.2035, 0.5387, 0.0583]], "relaxed_in": "r²SCAN", "starting_structure": "a calculated one from the Alexandria database"}, "ground_state": {"method": "r²SCAN", "program": "dft", "energy_above_hull_meV_per_atom": 35, "magnetic_order": "none"}, "notes_on_the_results": {"notes": ["By Löwdin's projections in the DFT code, Ir's d orbitals hold 8.12 electrons, and dxy + dx²−y² − (dxz + dyz)/2 − dz² is −0.05, with z along the axis of Vzz. These counts move charge from anions to cations, so they compare only between sites with like neighbours, and to about 0.03 electron. A positive imbalance makes Vzz more positive, but uneven p orbitals, which aren't counted, often outweigh it.", "The gradient at Ir is less sure than the known error says.", "The remaining notes are on the crystal's structure and ground state.", "At its size, the gap in r²SCAN is typically 20 to 40% too narrow, by our tests, and can be under half the real one."]}, "run_times": {"this_property": ["r²SCAN single point with electric field gradients (9 atoms, 448 k-points): 20 s on 4 vCPUs (Intel Xeon).", "r²SCAN single point (9 atoms, 448 k-points): 36 s on 4 vCPUs (Intel Xeon).", "Together these used 3.7 vCPU-minutes."]}}